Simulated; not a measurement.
{"formula": "TiIrPdZn", "space_group": "I-4m2", "property": "plasma frequency and Fermi velocity", "method": {"name": "r²SCAN", "program": "The DFT code and BoltzTraP2 26.3.1", "known_error": "In our tests on 28 metals, its plasma frequencies missed the measured ones by 13% in the median and were mostly too high, most of all in the magnets Fe and FeSn, at 1.7 and 2.6 times the measured."}, "notes": ["BoltzTraP2 interpolated the bands from 301 irreducible k-points. The sums over the Fermi surface are at 300 K, without spin–orbit coupling. The plasma frequency is Drude's, unscreened. All electrons are taken to have one mean free path λ, which isn't calculated. Correlations that make electrons heavier are left out."], "caution": "Some of these results are doubtful; see the notes after them.", "values": {"plasma_frequency_eV": 4.63, "rms_fermi_velocity_1e5_m_per_s": 6.06, "resistivity_times_mean_free_path_1e-16_ohm_m2": 14.2, "lowest_plasma_frequency_eV": 2.14, "highest_plasma_frequency_eV": 7.43, "resistivity_times_mean_free_path_along_best_axis_1e-16_ohm_m2": 5.63, "resistivity_times_mean_free_path_along_worst_axis_1e-16_ohm_m2": 58.6}, "structure": {"cell": {"a": 4.063, "c": 6.936}, "sites": [["Ti", "2a", 0, 0, 0], ["Ir", "2c", 0, 0.5, 0.25], ["Pd", "2d", 0, 0.5, 0.75], ["Zn", "2b", 0, 0, 0.5]], "relaxed_in": "r²SCAN", "starting_structure": "a calculated one from the Alexandria database"}, "ground_state": {"method": "r²SCAN", "program": "dft", "energy_above_hull_meV_per_atom": 61, "magnetic_order": "none"}, "notes_on_the_results": {"notes": ["The plasma frequency is 2.14 eV in the ab plane and 7.43 along c, with a root mean square of 4.63. On their own k-mesh, these sums have 0.32 states per eV and atom at the Fermi level.", "The resistivity times λ is 58.6 × 10⁻¹⁶ Ω m² in the ab plane and 5.63 along c, with a harmonic mean of 14.2.", "Its free electrons move almost only along one direction. Such a metal often opens a gap by a Peierls distortion, which needs a larger cell or less symmetry than the relaxation allows."]}, "run_times": {"this_property": ["r²SCAN single point with band energies, 3 runs (4 atoms, 800 k-points): from 13 s (bands at 163 k-points) to 18 s (bands at 320 k-points) on 4 vCPUs (AMD EPYC), summing to 47 s.", "BoltzTraP2, band interpolation and Boltzmann transport, 2 runs (4 atoms, 4 bands): 6 s (301 irreducible k-points) and 7 s (163 irreducible k-points) on 4 vCPUs (AMD EPYC).", "Together these used 4.0 vCPU-minutes."]}}